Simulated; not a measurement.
{"formula": "Nb3SI3Br3Cl", "space_group": "P3m1", "property": "effective masses", "method": {"name": "r²SCAN+rVV10 without spin–orbit coupling or phonons, as the bare bands' conductivity masses, averaged over each edge's carriers at 300 K", "program": "The DFT code and BoltzTraP2 26.3.1", "known_error": "We have no test on bands as narrow as its holes', whose masses depend strongly on the functional, and whose real carriers often hop as small polarons, while in our tests the electrons' masses of 12 semiconductors were 8% off HSE06's."}, "notes": ["A carrier's mass is the harmonic mean over directions.", "The distance to the next band is the least at one k-point, among the states within 0.1 eV of the edge.", "Spin–orbit coupling on its heavy atoms can change the masses markedly.", "Coordinates of k are in the reciprocal axes of the conventional cell."], "caution": "Some of these results are doubtful; see the notes after them.", "structure": {"cell": {"a": 7.301, "c": 6.553}, "sites": [["Nb", "3d", 0.1325, 0.8675, 0], ["S", "1a", 0, 0, 0.2601], ["I", "3d", 0.5026, 0.4974, 0.2486], ["Br", "3d", 0.8321, 0.1679, 0.7434], ["Cl", "1b", "1/3", "2/3", 0.8202]], "relaxed_in": "r²SCAN+rVV10", "starting_structure": "a calculated one from the Open Quantum Materials Database"}, "values": {"electron_mass_mₑ": 2.4, "electron_masses_by_direction_mₑ": {"in the ab plane": 4.7, "along c": 1.2}, "electron_density_of_states_mass_mₑ": 3.8, "effective_density_of_conduction_states_at_300_K_per_cm3": 1.8e+20, "conduction_bottom_at": "Γ", "distance_to_the_next_conduction_band_eV": 0.78, "hole_mass_mₑ": 6.8, "hole_masses_by_direction_mₑ": {"in the ab plane": 5.8, "along c": 10}, "hole_density_of_states_mass_mₑ": 16, "effective_density_of_valence_states_at_300_K_per_cm3": 1.6e+21, "valence_top_at": "near k = (0.12, 0.12, 0)", "distance_to_the_next_valence_band_eV": 0.0}, "ground_state": {"method": "r²SCAN+rVV10", "program": "dft", "energy_above_hull_meV_per_atom": 32, "magnetic_order": "none"}, "notes_on_the_results": {"notes": ["HSE06 puts the valence top at Γ, so the holes' masses may differ from these.", "The remaining notes are on the crystal's structure and ground state.", "At its size, the gap in r²SCAN+rVV10 is typically 20 to 40% too narrow, by our tests, and can be under half the real one."]}, "run_times": {"this_property": ["r²SCAN+rVV10 single point with band energies, 5 runs (11 atoms, 5×5×5 k-mesh): from 13 s (bands at 27 k-points) to 42 s (bands at 320 k-points) on 16 vCPUs (Intel Xeon), summing to 2.4 min.", "r²SCAN+rVV10 single point with band energies (11 atoms, 5×5×5 k-mesh, bands at 1 k-point): 9 s on 4 vCPUs (AMD EPYC).", "BoltzTraP2, band interpolation and Boltzmann transport (11 atoms, 5 bands, 414 irreducible k-points): 5 s on 4 vCPUs (AMD EPYC).", "Together these used 39 vCPU-minutes."]}}